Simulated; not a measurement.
{"formula": "SrPd2In3", "space_group": "C2/m", "property": "Bader charges", "method": {"name": "r²SCAN, with Bader's analysis of the density", "program": "our DFT code", "known_error": "In our tests on over 100 crystals, our DFT code's and VASP's mean charges of an element differed by 0.01 e in the median, and by about 0.3 e at most, in perchlorates, where our DFT code's match a calculation with all the electrons."}, "notes": ["Sites are numbered by element in the order of the structure's list, and are given only where an element's atoms differ by 0.05 e or more.", "A Bader charge is not an oxidation state: in a salt it's usually smaller, and in an alloy it also counts how the atoms share the space.", "Our own script averages the atoms' charges, and gives any maximum of the density on a bond between two like atoms of a non-metal or metalloid to those atoms.", "Electrons between the atoms, as in an electride, count as an atom's unless the density has a maximum there."], "structure": {"cell": {"a": 17.825, "b": 4.503, "c": 11.055, "beta": 109.16}, "sites": [["Sr", "2a", 0, 0, 0], ["Sr", "4i", 0.1592, 0, 0.7069], ["Pd", "4i", 0.2002, 0, 0.1286], ["Pd", "4i", 0.3645, 0, 0.556], ["Pd", "4i", 0.4761, 0, 0.2252], ["In", "2d", 0, 0.5, 0.5], ["In", "4i", 0.0423, 0, 0.3484], ["In", "4i", 0.218, 0, 0.3911], ["In", "4i", 0.3285, 0, 0.04], ["In", "4i", 0.3724, 0, 0.8033]], "relaxed_in": "r²SCAN", "starting_structure": "a calculated one from the Alexandria database"}, "values": {"mean_charges_e": {"Sr": 1.42, "Pd": -0.96, "In": 0.17}, "charges_of_unlike_sites_e": {"Pd1": -0.99, "Pd2": -0.93, "Pd3": -0.95, "In1": 0.09, "In2": 0.2, "In3": 0.22, "In4": 0.14, "In5": 0.14}, "mean_basin_volumes_Å3": {"Sr": 20.2, "Pd": 25.0, "In": 23.2}}, "ground_state": {"method": "r²SCAN", "program": "our DFT code", "energy_above_hull_meV_per_atom": 37, "magnetic_order": "none"}, "run_times": {"this_property": ["Our DFT code, r²SCAN single point with Bader charges (18 atoms, 225 k-points): 38 s on 16 vCPUs (Intel Xeon)."]}}